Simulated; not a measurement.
{"formula": "VPt2", "space_group": "Immm", "property": "an error bar on a formation energy", "method": {"name": "BEEF-vdW's ensemble, starting from the crystal as relaxed in r²SCAN", "program": "VASP 6.6.1", "settings": {"compare": "elements"}, "run_in": "BEEF-vdW", "as_run": ["Energies in BEEF-vdW, by VASP. Each spread is one standard deviation over its ensemble of functionals, with the structures and densities held.", "The crystal was relaxed again in BEEF-vdW, from its ground state's magnetic order, and its volume grew by 2.4% and it lost its moments."], "by_quantity": ["formation energy: BEEF-vdW, with its ensemble's spread"], "in_general": "The crystal, its elements and competing phases are relaxed in BEEF-vdW, a trained functional with an ensemble of variants (Wellendorff et al., 2012). Of our 124 nonmagnetic compounds, 65% had a measured enthalpy within one spread. BEEF-vdW's formation enthalpies were 0.18 eV per atom too shallow for insulators, 0.12 for carbides, nitrides and borides, and about right for intermetallics. The spread misses errors that all variants share, as in NiO. VASP gives the energies, their parts, forces and stresses, and ASE makes the ensemble's members from the parts. Our own scripts step the structures to their minima, take differences between phases, and work out the members' spread and shares."}, "notes": ["Energies in BEEF-vdW, by VASP. Each spread is one standard deviation over its ensemble of functionals, with the structures and densities held.", "It wasn't set against any competing phase.", "All the ensemble's functionals are GGAs, so its spread leaves out what a U or exact exchange would do to d or f electrons with moments. Our 124 test compounds had no moments."], "values": {"formation_energy_in_BEEF-vdW_in_eV_per_atom": -0.51, "spread_of_the_formation_energy_over_BEEF-vdW's_ensemble_in_eV_per_atom": 0.134}, "structure": {"cell": {"a": 2.73, "b": 3.823, "c": 8.363}, "sites": [["V", "2a", 0, 0, 0], ["Pt", "4i", 0, 0, 0.3383]], "relaxed_in": "r²SCAN", "starting_structure": "a measured one from the Crystallography Open Database"}, "notes_on_the_results": {"notes": ["The crystal was relaxed again in BEEF-vdW, from its ground state's magnetic order, and its volume grew by 2.4% and it lost its moments.", "Formation energy: −0.510 eV per atom, with a spread of 0.134, from bcc V (space group Im-3m) and fcc Pt (space group Fm-3m, ferromagnetic in BEEF-vdW, unlike the real metal)."], "on_the_method": {"uncertainty_of_the_calculation": {"formation energy": "0.13 eV per atom"}}}, "run_times": {"this_calculation": ["VASP, BEEF-vdW single point, 4 runs (6 atoms): from 77 s (60 k-points, spin-polarised, light settings) to 9.7 min (525 k-points, spin-polarised) on 16 vCPUs (AMD EPYC), summing to 22 min.", "The learned potential PET-OMat, finite-difference Hessian to precondition DFT's relaxation, 3 runs (6 atoms): 9 to 13 s each on 4 vCPUs (AMD EPYC), summing to 34 s.", "VASP, BEEF-vdW relaxation, 3 runs (6 atoms, 3 steps): from 11 min (240 k-points, spin-polarised) to 16 min (525 k-points) on 16 vCPUs (AMD EPYC), summing to 41 min.", "VASP, BEEF-vdW single point with its error ensemble, 3 runs: from 22 s (1 atom, 20×20×20 k-mesh) to 3.4 min (6 atoms, 525 k-points) on 16 vCPUs, summing to 4.2 min.", "Together these used 18 vCPU-hours."]}}